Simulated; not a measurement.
{"formula": "InAlN2", "space_group": "Pmc2_1", "property": "core-level shift in X-ray photoemission", "of": {"line": "Al 2p", "reference": "aluminium, in space group 225"}, "method": {"name": "r²SCAN without spin–orbit coupling, with a core electron taken out of one atom in a supercell of 64 atoms, and the valence electrons relaxed (ΔSCF). Our own script subtracts the reference crystal's result", "program": "VASP 6.6.1, with our DFT code and pydefect 0.10.1 for a charged supercell's images", "known_error": "In our tests on 31 lines of mostly covalent crystals with a gap and no oxygen or halogen, it missed the measured shifts by 0.3 eV on average, usually too high, and by about 0.9 in diamond, AlN and ZnS, while in ionic oxides most shifts were about 1 eV too high."}, "notes": ["The hole leaves the supercell charged. The screening part includes a correction of +0.40 eV for its periodic images, with the electrons' permittivity of 5.4 to 5.6 that our DFT code gives in r²SCAN.", "Counted from the valence band's top, as the known error's measurements of such crystals are too, a shift tells as much of that top as of the atom's charge. Counted from the Fermi level, as most spectra are, the line would lie higher by up to that top's real distance from the conduction band. The top is r²SCAN's, whose error differs between kinds of state, so a small shift between two crystals with unlike tops may be the functional's.", "A positive shift is a higher binding energy than the reference's. The initial-state part is from the level's depth in the ground state, and the screening part is positive where the hole is screened less well than in the reference. Satellites, vibrations and surfaces are left out.", "The level's depth is from the crystal's own cell, and the screening part from two runs of the supercell with the same settings, with the hole and without. There the hole's atom is a species of its own, and the others may have softer PAW files.", "The reference was calculated at its measured structure.", "The remaining notes are on the crystal's structure and ground state.", "The gap in r²SCAN is typically 20 to 30% too narrow, by our tests."], "values": {"binding_energy_from_the_valence_band_top_eV": 71.63, "binding_energy_shift_eV": -1.07, "initial_state_part_eV": -2.7, "screening_part_eV": 1.63, "counted_from": "the valence band's top", "reference_counted_from": "the Fermi level"}, "structure": {"cell": {"a": 3.294, "b": 5.771, "c": 5.372}, "sites": [["In", "2a", 0, 0.176, 0], ["Al", "2b", 0.5, 0.3394, 0.4984], ["N", "2a", 0, 0.1893, 0.5937], ["N", "2b", 0.5, 0.3659, 0.1484]], "relaxed_in": "r²SCAN", "starting_structure": "an ordered model of a disordered alloy, made by putting other elements into a structure from the Materials Project or the Crystallography Open Database and relaxing it with the learned potential PET-OMat"}, "ground_state": {"method": "r²SCAN", "program": "our DFT code", "energy_above_hull_meV_per_atom": 39, "magnetic_order": "none"}, "notes_on_the_results": {"notes": ["The remaining notes are on the crystal's structure and ground state.", "Another structure of this formula, one from the Materials Project in space group Pna2_1, lies 26 meV per atom below the crystal."]}, "run_times": {"this_property": ["Our DFT code, r²SCAN DFPT permittivity and Born charges with their ground state (8 atoms, 168 k-points, 832-point k-mesh for the density and further k-points of its own for the field's response): 36 s on 16 vCPUs (AMD EPYC).", "pydefect, image-charge correction: 2 s on 4 vCPUs (AMD EPYC).", "Its runs, timed or not, include those on its reference."]}}